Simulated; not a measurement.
{"title": "A matched pair for the selective deposition of Mo: MoF₆, with SiMe₃(NMe₂) as the inhibitor, on Mo(110) and on Si₃N₄", "precursor": "MoF₆ [molybdenum hexafluoride]", "inhibitor": "SiMe₃(NMe₂) [(dimethylamino)trimethylsilane]", "co-reactant": "H₂ [hydrogen]", "series": ["Selective deposition: each precursor, after SiMe₃(NMe₂) [(dimethylamino)trimethylsilane], on two surfaces. The first is bare Mo(110), and the second is amorphous Si₃N₄ with 4.3 NH₂ and 4.3 NH per nm²", "Selective deposition: MoF₆ [molybdenum hexafluoride], after each inhibitor, on two surfaces. The first is bare Mo(110), and the second is amorphous Si₃N₄ with 4.3 NH₂ and 4.3 NH per nm²"], "method": "Plane-wave PAW DFT, on periodic slabs. Learned potentials quenched any glass and proposed the poses and paths, and r²SCAN+rVV10 refined the lowest, so it gives the structures, bond lengths and charges. The other functionals' energies are single points on those structures, with hybrids only where the slab has a gap. A lower pose or path may exist, and only a few sorts of first reaction were searched. On a layer those were up to three sorts at what is left of the surface, and one attack on the inhibitor.", "known_errors": "Such calculations failed our test of whether they predict a measured selectivity. A kinetic rule, which we fixed beforehand, turned their energies into a call of growth on one surface, on the other, or with no selectivity. It was right for 22 of 50 published cases (44%), where always saying “no selectivity” is right for 25. Of the 25 selective cases it got 6 and had 3 backwards, and it called 9 of the other 25 selective. Where all the functionals agreed it was right for 19 of 38. On 24 further cases it got 11, as does that same guess. This tests the slabs, the energies and that rule together, and says nothing of any one energy's accuracy. The simpler comparisons of rates that are given here weren't tested themselves, and neither they nor the methods' agreement should be read as a forecast of whether or where a film grows. Each surface is one small, ideal patch, which is taken to stay as it is. A rate is that of the most reactive site that was found, however scarce, so a face with few such sites can seem as reactive as one with many. Steps, grain boundaries, dirt, later reactions, the precursor's decomposition in the gas and the growth of nuclei are left out, so a ratio of first steps' rates isn't a film's selectivity. This method's transition states missed our check against measurements: r²SCAN+rVV10 put 18 of 19, mostly of small molecules on silicon and metals, lower against the gas than experiments do, and was off by 0.38 eV on average (76% of their mean size, or 3.7 decades in a rate at 250 °C), and rev-vdW-DF2 by 0.30 eV (59%). A second check judged r²SCAN+rVV10's mean errors by pass marks that we fixed beforehand. Its measurements are mostly of small molecules, and its desorptions mostly of weakly bound ones, near 200 K. The 55 free-energy barriers to desorption from metals were 22% off, mostly too high, which passes, but is no better than guessing one value for all (rev-vdW-DF2 was 30% off, mostly too low, and misses). Without Au and Ag r²SCAN+rVV10's error is 32%, which would miss. The 31 on bare oxides and graphite were 18% off, which passes (rev-vdW-DF2 was 29% off, and misses). The 20 prefactors of desorption were 1.5 decades off, mostly too high, which only just passes, but is no better than guessing one value for all. The 16 free-energy barriers to a first reaction on metals were 26% off, mostly too low, which misses (rev-vdW-DF2 was 26% off, mostly too low, and misses). The 14 free-energy barriers to a layer's decomposition on metals were 51% off, mostly too high, which misses, and is no better than guessing one value for all (rev-vdW-DF2 was 50% off, and misses). The worst was four times too high, in a perfect layer that left its fragments no free site, and 3 more layers gave no value. The 10 chances that a precursor reacts at a collision were 4.2 decades off, too high in 8, which misses, and is no better than guessing one value for all (rev-vdW-DF2 was 4.0 decades off, too high in 8, and misses). About half of those references are our estimates from the dose that saturates a face, whereas the calculation is for its best site. The 12 chances that H₂ or CH₄ reacts at a collision with a metal were 1.6 decades off, too high in 12, which passes (rev-vdW-DF2 was 1.0 decades off, too high in 10, and passes). The 43 full layers' densities were 27% off, which misses. On metals the outcome was right for 42 of 43 molecules that react on heating, and 18 of 27 that leave whole, which misses. Another 5 of its slowest cases hadn't ended. No rate was checked for a precursor of Mo, Ru or Hf, on a native oxide, or for any precursor on a layer. The Si₃N₄ slab isn't in its lowest form. The values here count from the slab as it was prepared, unless they say otherwise.", "definitions": "Energies are electronic ones, in eV, with no zero-point term. A binding energy, a top and a reaction energy count from the surface and the molecule apart, and are negative where they lie lower. A reaction's top is its highest saddle, or what stands in for one, and its products may lie higher still. Its barrier is that top above the whole molecule's bound state, as it's given. No barrier was searched between that state and the gas or a path's start, so the desorption barrier is taken as the binding's size. A reaction's values are those of the site where its path was followed, and its product may lie lower at another. A table of the fastest reaction's rates takes each method's own fastest at each temperature. But on a layer each reaction's way in from the gas was followed too, and gives the top where it's the harder step. A layer's loss counts from the intact layer, with any co-reactant apart. It's that of one of the better-held molecules, so a weaker one may go sooner, and the last ones later. A method that has no value for it is given r²SCAN+rVV10's in the fates. Those and the uptakes are a freshly dosed layer's, before any co-reactant. A star marks what is bound to the surface, and ·H a molecule or ligand that has taken up a hydrogen.", "rates": {"about": "Rates are by transition-state theory, from each named method's energies on r²SCAN+rVV10's structures, with a value for each temperature. The spread is the range of the methods' logarithms. rev-vdW-DF2 and optB88-vdW are close kin, so their agreement shows little. Gases are ideal, with their translation, rigid rotation, symmetry number and spin. Calculated vibrations are r²SCAN+rVV10's harmonic ones, of the whole molecule and of the surface's light atoms that it engages. A small imaginary one counts as real, and any under 50 cm⁻¹ is raised to that. Vibrations from the clean face are r²SCAN+rVV10's harmonic ones for the same sort of state without the inhibitor, so they leave out any entropy that crowding takes. Estimated vibrations come from a rule of ours, which turns a gas's rigid motions into soft vibrations and is fitted to calculated ones, so their prefactors are only typical ones. On 919 calculated states, most of them outside that fit, it misses the free energy's thermal part by 12% on average (about 13-fold in a rate at 280 °C), and by far more with bulky ligands, so it's shifted to match a like calculated state where there is one. Every site is taken to cover 0.2 nm², to match the calculated one, to ignore its neighbours and to trap each molecule that strikes it while it's empty. Desorption follows from that by detailed balance. “At once” marks a constant over kT/h, about 10¹³ s⁻¹, where this theory fails and no spread is given. A reaction's rate is how fast an unreacted site is converted for good, if that were its only reaction. A product can fall back until its by-product leaves, or until a further step uses it up, which is assumed to take a second. Only the time that a site spends unreacted is counted, so a rate can exceed that step's. A reaction with no barrier, whose product lies below the bound molecule, is taken straight from the gas, with no wait as that molecule, so its rate is an upper limit. A layer's group that leaves as a molecule counts as lost only once it's in the gas. An H atom that splits off an arriving molecule on a metal is assumed not to return. The rate includes the wait for a molecule, so it can't exceed the collisions, and methods that all reach that limit may still differ on the barrier. Tunnelling, other conformers and a weakly bound molecule's free gliding are left out, so the spread isn't the whole error. These are single steps on an ideal face, and not rates of growth.", "celsius": [250, 400, 550], "pressures_Pa": {"precursor": 10, "inhibitor": 100, "co-reactant": 100}}, "surfaces": {"Mo(110)": {"is": "bare Mo(110)", "work_function_eV": {"r²SCAN+rVV10": 4.74}}, "Si₃N₄": {"is": "amorphous Si₃N₄ with 4.3 NH₂ and 4.3 NH per nm²", "note": "This is one patch of 1.2 nm² of one glass, whose sites differ from each other and from other patches'. Its top has tetrahedra that share an edge, which may be unusually reactive.", "slab's_band_edges_from_the_vacuum_eV": {"r²SCAN+rVV10": {"highest_filled": -4.53, "lowest_empty": -0.76}, "HSE06-D3(BJ)": {"highest_filled": -5.15, "lowest_empty": -0.75}}}}, "precursor_on_the_clean_surfaces": {"Mo(110)": {"cell": "1.12 nm², 64 atoms before the gas, 3×3 k-points and 570 eV", "whole_molecule": {"held_by": "4 bonds between its F and the face's Mo and 2 bonds between its Mo and the face's Mo", "shortest_distances_Å": {"its F to the face's Mo": 2.07, "its Mo to the face's Mo": 3.21}, "its_most_stretched_bond": "Mo–F, by 13%", "bader_charge_of_the_bound_molecule_e": -1.64, "binding_energy_eV": {"r²SCAN+rVV10": -3.39, "rev-vdW-DF2": -2.59, "optB88-vdW": -2.79, "spread": "0.80 eV (24%)"}, "vibrations": "calculated", "desorption": {"log10_prefactor_per_second_at_400_C": 15.7, "log10_rate_constant_per_second": {"r²SCAN+rVV10": [-15.9, -8.8, -4.3], "rev-vdW-DF2": [-8.1, -2.8, 0.6], "optB88-vdW": [-10.0, -4.3, -0.7], "spread": [7.8, 6.0, 4.9]}}}, "fastest_reaction_by_r²SCAN+rVV10_at_400_C": {"equation": "MoF₆ → MoF₄* + F* + F*", "doubts": ["Some of these results are doubtful; see the notes after them."], "sort": "a reaction in which its Mo–F bond parts", "bader_charge_of_the_gas's_atoms_at_its_end_e": -3.02, "reaction_energy_eV": {"r²SCAN+rVV10": -6.16, "rev-vdW-DF2": -5.26, "optB88-vdW": -5.4, "spread": "0.90 eV (15%)"}, "vibrations": "calculated", "notes_on_the_results": {"doubts": ["No barrier was found on the path to its product, so its rate is an upper limit.", "Its reaction energy is that of a lower form of the product, to which no way was calculated."]}}, "other_reactions": [{"equation": "MoF₆ → MoF₄* + F* + F*, in which further bonds part too", "doubts": ["Some of these results are doubtful; see the notes after them."], "r²SCAN+rVV10": {"reaction_energy_eV": -6.08}, "notes_on_the_results": {"doubts": ["Bonds other than its own changed too, and the energies include that.", "Its reaction energy is that of a lower form of the product, to which no way was calculated."]}}]}, "Si₃N₄": {"cell": "1.16 nm², 105 atoms before the gas, 1×1 k-points and 570 eV", "whole_molecule": {"held_by": "1 bond between its Mo and the face's N and 4 hydrogen bonds between its F and the face's H", "shortest_distances_Å": {"its Mo to the face's N": 2.32, "its F to the face's H": 2.12}, "bader_charge_of_the_bound_molecule_e": -0.38, "binding_energy_eV": {"r²SCAN+rVV10": -1.23, "rev-vdW-DF2": -0.95, "optB88-vdW": -1.14, "HSE06-D3(BJ)": -1.15, "spread": "0.28 eV (23%)"}, "vibrations": "calculated", "desorption": {"log10_prefactor_per_second_at_400_C": 17.3, "log10_rate_constant_per_second": {"r²SCAN+rVV10": [7.0, 9.3, 10.8], "rev-vdW-DF2": [9.7, 11.4, 12.5], "optB88-vdW": [7.9, 10.0, 11.3], "HSE06-D3(BJ)": [7.8, 9.9, 11.3], "spread": [2.7, 2.1, 1.7]}}}, "fastest_reaction_by_r²SCAN+rVV10_at_400_C": {"equation": "N–H* + MoF₆ → N–MoF₅* + HF", "doubts": ["Some of these results are doubtful; see the notes after them."], "sort": "exchange of its F with the face's N–H", "lengths_at_its_top_Å": {"N–H, parting": 1.43, "Mo–F, parting": 1.9, "Mo–N, forming": 2.2}, "barrier_eV": {"r²SCAN+rVV10": 0.59, "rev-vdW-DF2": 0.58, "optB88-vdW": 0.62, "HSE06-D3(BJ)": 0.6, "spread": "0.04 eV (7%)"}, "reaction_energy_with_the_by_product_in_the_gas_eV": {"r²SCAN+rVV10": -0.37, "rev-vdW-DF2": -0.33, "optB88-vdW": -0.47, "HSE06-D3(BJ)": -0.64, "spread": "0.31 eV (84%)"}, "desorption_barrier_of_the_by_product_eV": {"r²SCAN+rVV10": 0.44, "rev-vdW-DF2": 0.39, "optB88-vdW": 0.44, "HSE06-D3(BJ)": 0.35, "spread": "0.09 eV (20%)"}, "vibrations": "calculated", "log10_prefactor_per_second_at_400_C": 12.1, "notes_on_the_results": {"doubts": ["Another proposed path, which might be lower, came to nothing in DFT."]}}, "other_reactions": [{"equation": "MoF₆ → MoF₅* + F*, opening one of the face's Si–N bonds", "r²SCAN+rVV10": {"reaction_energy_eV": -1.85}, "notes_on_the_results": {"doubts": ["At 400 °C its product mostly falls back."]}}]}}, "inhibitor_on_the_clean_surfaces": {"Mo(110)": {"cell": "1.12 nm², 64 atoms before the gas, 3×3 k-points and 510 eV", "whole_molecule": {"held_by": "1 bond between its N and the face's Mo", "shortest_distances_Å": {"its N to the face's Mo": 2.45}, "its_most_stretched_bond": "Si–N, by 5%", "bader_charge_of_the_bound_molecule_e": -0.12, "binding_energy_eV": {"r²SCAN+rVV10": -1.33, "rev-vdW-DF2": -1.1, "optB88-vdW": -1.15, "spread": "0.23 eV (17%)"}, "vibrations": "calculated", "desorption": {"log10_prefactor_per_second_at_400_C": 18.3, "log10_rate_constant_per_second": {"r²SCAN+rVV10": [6.1, 8.9, 10.6], "rev-vdW-DF2": [8.4, 10.6, 12.0], "optB88-vdW": [7.9, 10.3, 11.7], "spread": [2.3, 1.7, 1.4]}}}, "fastest_reaction_by_r²SCAN+rVV10_at_400_C": {"equation": "SiMe₃(NMe₂) → C₅H₁₄NSi* + H*, by C–H scission", "doubts": ["Some of these results are doubtful; see the notes after them."], "sort": "scission of one of its C–H bonds", "lengths_at_its_top_Å": {"C–H, parting": 1.43}, "bader_charge_of_the_gas's_atoms_at_its_end_e": -1.11, "barrier_eV": {"r²SCAN+rVV10": 0.41, "rev-vdW-DF2": 0.4, "optB88-vdW": 0.48, "spread": "0.08 eV (20%)"}, "top_eV": {"r²SCAN+rVV10": -0.92, "rev-vdW-DF2": -0.7, "optB88-vdW": -0.67, "spread": "0.25 eV (27%)"}, "reaction_energy_eV": {"r²SCAN+rVV10": -2.35, "rev-vdW-DF2": -2.03, "optB88-vdW": -1.97, "spread": "0.38 eV (16%)"}, "vibrations": "calculated", "log10_prefactor_per_second_at_400_C": 12.0, "notes_on_the_results": {"doubts": ["By r²SCAN+rVV10 at 400 °C its H could return within a second, so its rate holds only if that H is carried off.", "Its reaction energy is that of a lower form of the product, to which no way was calculated."]}}, "log10_rate_of_the_fastest_reaction_per_site_per_second": {"r²SCAN+rVV10": [5.3, 5.2, 4.7], "rev-vdW-DF2": [5.3, 4.4, 3.5], "optB88-vdW": [5.2, 4.2, 3.3], "spread": [0.1, 1.0, 1.4]}, "other_reactions": [{"equation": "SiMe₃(NMe₂) → SiC₄H₁₂N* + CH₃*", "doubts": ["Some of these results are doubtful; see the notes after them."], "r²SCAN+rVV10": {"reaction_energy_eV": -2.36}, "notes_on_the_results": {"doubts": ["At 400 °C its product mostly falls back.", "Its reaction energy is that of a lower form of the product, to which no way was calculated."]}}, {"equation": "SiMe₃(NMe₂) → SiMe₃* + NMe₂*", "doubts": ["Some of these results are doubtful; see the notes after them."], "r²SCAN+rVV10": {"reaction_energy_eV": -2.42}, "notes_on_the_results": {"doubts": ["No path was found.", "On its path the molecule comes near its periodic image, so the values include that contact."]}}]}, "Si₃N₄": {"cell": "1.16 nm², 105 atoms before the gas, 1×1 k-points and 510 eV", "whole_molecule": {"held_by": "1 hydrogen bond between its N and the face's H", "shortest_distances_Å": {"its N to the face's H": 2.12}, "bader_charge_of_the_bound_molecule_e": 0.01, "binding_energy_eV": {"r²SCAN+rVV10": -0.71, "rev-vdW-DF2": -0.63, "optB88-vdW": -0.85, "HSE06-D3(BJ)": -0.76, "ωB97M-V": -0.79, "spread": "0.22 eV (31%)"}, "vibrations": "calculated", "desorption": {"log10_rate_constant_per_second": {"r²SCAN+rVV10": [12.0, "at once", "at once"], "rev-vdW-DF2": [12.8, "at once", "at once"], "optB88-vdW": [10.7, 12.2, 13.1], "HSE06-D3(BJ)": [11.5, 12.9, "at once"], "ωB97M-V": [11.3, 12.7, "at once"], "spread": [2.1, null, null]}}}, "fastest_reaction_by_r²SCAN+rVV10_at_400_C": {"equation": "N–H* + SiMe₃(NMe₂) → N–SiMe₃* + HNMe₂", "sort": "exchange of its NMe₂ with the face's N–H", "lengths_at_its_top_Å": {"N–H, parting": 1.58, "H–N, forming": 1.1, "Si–N, forming": 2.41}, "barrier_eV": {"r²SCAN+rVV10": 1.38, "rev-vdW-DF2": 1.32, "optB88-vdW": 1.37, "HSE06-D3(BJ)": 1.37, "ωB97M-V": 1.45, "spread": "0.13 eV (9%)"}, "top_eV": {"r²SCAN+rVV10": 0.67, "rev-vdW-DF2": 0.69, "optB88-vdW": 0.52, "HSE06-D3(BJ)": 0.61, "ωB97M-V": 0.66, "spread": "0.17 eV (25%)"}, "reaction_energy_with_the_by_product_in_the_gas_eV": {"r²SCAN+rVV10": -0.42, "rev-vdW-DF2": -0.34, "optB88-vdW": -0.43, "HSE06-D3(BJ)": -0.54, "ωB97M-V": -0.44, "spread": "0.20 eV (48%)"}, "desorption_barrier_of_the_by_product_eV": {"r²SCAN+rVV10": 0.5, "rev-vdW-DF2": 0.45, "optB88-vdW": 0.59, "HSE06-D3(BJ)": 0.53, "ωB97M-V": 0.55, "spread": "0.14 eV (28%)"}, "vibrations": "calculated", "log10_prefactor_per_second_at_400_C": 11.4}, "log10_rate_of_the_fastest_reaction_per_site_per_second": {"r²SCAN+rVV10": [-8.2, -6.6, -5.6], "rev-vdW-DF2": [-8.4, -6.8, -5.7], "optB88-vdW": [-6.8, -5.5, -4.7], "HSE06-D3(BJ)": [-7.7, -6.2, -5.3], "ωB97M-V": [-8.1, -6.6, -5.6], "spread": [1.6, 1.3, 1.0]}}}, "inhibitor_layers": {"Mo(110)": {"form": "a layer of SiC₅H₁₄N from SiMe₃(NMe₂), held by C–Mo and N–Mo bonds (SiMe₃(NMe₂) → SiC₅H₁₄N* + ½ H₂)", "molecules_in_the_cell": 3, "molecules_per_nm2": 2.0, "height_Å": 5.5, "bonds_to_the_face": {"C–Mo": {"for_each_molecule": 2.3, "mean_Å": 2.36}, "N–Mo": {"for_each_molecule": 1.0, "mean_Å": 2.44}}, "share_of_the_face_hidden_from_above": 0.82, "widest_opening_from_above_Å": 1.9, "widest_opening_with_one_missing_Å": 7.2, "energy_of_adding_the_first_eV": {"r²SCAN+rVV10": -1.64, "rev-vdW-DF2": -1.46, "optB88-vdW": -1.42, "spread": "0.22 eV (13%)"}, "loss_by_heat": {"equation": "C₅H₁₄NSi* → CH₂* + C₄H₁₂NSi*", "doubts": ["Only the scission of one of each molecule's Si–C bonds was searched. Its other bonds may part far sooner.", "Some of these results are doubtful; see the notes after them."], "top_eV": {"r²SCAN+rVV10": 0.28, "rev-vdW-DF2": 0.26, "optB88-vdW": 0.36, "spread": "0.10 eV (36%)"}, "reaction_energy_eV": {"r²SCAN+rVV10": -0.34, "rev-vdW-DF2": -0.27, "optB88-vdW": -0.13, "spread": "0.21 eV (62%)"}, "vibrations": "calculated and estimated", "log10_rate_of_crossing_its_top_per_molecule_per_second": {"r²SCAN+rVV10": [10.1, 10.6, 11.0], "rev-vdW-DF2": [10.3, 10.8, 11.1], "optB88-vdW": [9.4, 10.1, 10.5], "spread": [0.9, 0.7, 0.6]}, "notes_on_the_results": {"doubts": ["By r²SCAN+rVV10 at 400 °C its product mostly falls back, so its rate of crossing is an upper limit on its decomposing by this path.", "In C₅H₁₄NSi* → CH₂* + C₄H₁₂NSi* nothing was followed to the gas. Its products lie where the path ended, which may be far above their lowest places. So the molecule may decompose nearly as fast as it crosses that top."]}}, "loss_by_H₂": {"equation": "C₅H₁₄NSi* + H₂ → SiMe₃(NMe₂) + H*", "doubts": ["Some of these results are doubtful; see the notes after them."], "reaction_energy_with_the_by_product_in_the_gas_eV": {"r²SCAN+rVV10": 0.46, "rev-vdW-DF2": 0.46, "optB88-vdW": 0.58, "spread": "0.12 eV (26%)"}, "vibrations": "calculated", "notes_on_the_results": {"doubts": ["Its path passes through a minimum at -1.47 eV in r²SCAN+rVV10, and its rate includes the wait there, with another state's vibrations standing in for that minimum's.", "This is of H₂'s binding. The bound molecule has a bond far longer than in the gas (H–H, by 25%), so it's only loosely called whole.", "The layer is crowded, in that its weakest molecule gains 0.4 eV less than a lone one in r²SCAN+rVV10. Any one molecule's loss can relieve that, so a fast loss may only thin the layer."]}}}, "Si₃N₄": {"no_layer": "No layer was built, since by r²SCAN+rVV10 the whole molecule leaves within a second even at 100 °C, and no reaction that was found would leave a lasting product within an hour at 1 kPa and up to 400 °C."}}, "precursor_on_a_full_layer": {"Mo(110)": {"note": "These take the layer as given, though r²SCAN+rVV10 doesn't show it to stay at 250 or 400 or 550 °C.", "cell": "1.54 nm², with 151 atoms in the slab and its layer, 2×2 k-points and a cutoff of 570 eV", "not_searched": ["No further reaction was searched, since in the learned potential the precursor reacts freely with the face itself."], "whole_molecule": {"held_by": "bonding of its F to the face's Mo", "shortest_distances_Å": {"its F to the face's Mo": 2.09}, "height_of_its_Mo_above_the_undisturbed_layer's_highest_heavy_atom_Å": -0.6, "bader_charge_of_the_bound_molecule_e": -1.55, "binding_energy_eV": {"r²SCAN+rVV10": -2.8, "rev-vdW-DF2": -2.0, "optB88-vdW": -2.3, "spread": "0.80 eV (29%)"}, "vibrations": "estimated", "desorption": {"log10_prefactor_per_second_at_400_C": 16.2, "log10_rate_constant_per_second": {"r²SCAN+rVV10": [-9.7, -3.9, -0.3], "rev-vdW-DF2": [-2.1, 2.0, 4.6], "optB88-vdW": [-5.0, -0.2, 2.8], "spread": [7.6, 5.9, 4.9]}}}, "fastest_reaction_by_r²SCAN+rVV10_at_400_C": {"equation": "MoF₆ → its products* (Mo–F parted)", "doubts": ["Some of these results are doubtful; see the notes after them."], "sort": "the reaction of a pose as DFT relaxed it", "reaction_energy_eV": {"r²SCAN+rVV10": -4.08, "rev-vdW-DF2": -3.21, "optB88-vdW": -3.58, "spread": "0.87 eV (21%)"}, "vibrations": "estimated", "notes_on_the_results": {"doubts": ["No barrier was found on the path to its product, so its rate is an upper limit.", "That nothing hinders its way from the gas is the learned potential's finding alone.", "The search moved inhibitors by up to 1.7 Å across the face, and the energies include that. No barrier to those moves was calculated, so the layer may block more than this shows."]}}, "log10_rate_of_the_fastest_reaction_per_site_per_second": {"r²SCAN+rVV10": [4.2, 4.1, 4.1], "rev-vdW-DF2": [4.2, 4.1, 4.1], "optB88-vdW": [4.2, 4.1, 4.1], "spread": [0.0, 0.0, 0.0]}, "other_reactions": [{"equation": "MoF₆ → its products* (Mo–F parted)", "doubts": ["Some of these results are doubtful; see the notes after them."], "r²SCAN+rVV10": {"reaction_energy_eV": -4.44}, "notes_on_the_results": {"doubts": ["The search moved inhibitors by up to 1.7 Å across the face, and the energies include that. No barrier to those moves was calculated, so the layer may block more than this shows.", "Other bonds changed too, or an inhibitor was pushed up, and the energies include that."]}}]}}, "precursor_on_a_layer_with_one_molecule_missing": {"Mo(110)": {"note": "These take the layer as given, though r²SCAN+rVV10 doesn't show it to stay at 250 or 400 or 550 °C.", "cell": "1.54 nm², with 130 atoms in the slab and its layer, 2×2 k-points and a cutoff of 570 eV", "not_searched": ["No further reaction was searched, since in the learned potential the precursor reacts freely with the face itself."], "whole_molecule": {"held_by": "bonding of its F to the face's Mo", "shortest_distances_Å": {"its F to the face's Mo": 2.08}, "height_of_its_Mo_above_the_undisturbed_layer's_highest_heavy_atom_Å": -1.3, "bader_charge_of_the_bound_molecule_e": -1.66, "binding_energy_eV": {"r²SCAN+rVV10": -4.02, "rev-vdW-DF2": -3.16, "optB88-vdW": -3.49, "spread": "0.86 eV (21%)"}, "vibrations": "estimated", "desorption": {"log10_prefactor_per_second_at_400_C": 16.2, "log10_rate_constant_per_second": {"r²SCAN+rVV10": [-21.5, -13.0, -7.7], "rev-vdW-DF2": [-13.2, -6.6, -2.5], "optB88-vdW": [-16.4, -9.1, -4.5], "spread": [8.3, 6.4, 5.2]}}}, "fastest_reaction_by_r²SCAN+rVV10_at_400_C": {"equation": "MoF₆ → its products* (Mo–F parted)", "doubts": ["Some of these results are doubtful; see the notes after them."], "sort": "the reaction of a pose as DFT relaxed it", "reaction_energy_eV": {"r²SCAN+rVV10": -5.88, "rev-vdW-DF2": -5.02, "optB88-vdW": -5.25, "spread": "0.86 eV (15%)"}, "vibrations": "estimated", "notes_on_the_results": {"doubts": ["No barrier was found on the path to its product, so its rate is an upper limit.", "That nothing hinders its way from the gas is the learned potential's finding alone."]}}, "log10_rate_of_the_fastest_reaction_per_site_per_second": {"r²SCAN+rVV10": [4.2, 4.1, 4.1], "rev-vdW-DF2": [4.2, 4.1, 4.1], "optB88-vdW": [4.2, 4.1, 4.1], "spread": [0.0, 0.0, 0.0]}}}, "comparison": {"about": "These are calculated steps on ideal slabs, and no forecast of whether or where a film grows, even where the methods agree. A rule that we built on such steps called 22 of 50 published cases of selective deposition rightly (44%), where always saying “no selectivity” gets 25. What follows comes from the same states as the rates above. The precursor's uptake is how often an empty site gains it for at least a second. Where the bound molecule stays that long, every collision is assumed to count, less any that a calculated saddle before that state turns back. Otherwise it's the collisions times the chance of its likeliest reaction that leaves its central atom there. It has a range where a product can fall back or carry that atom off, or where the whole molecule, if it ignored its neighbours, would fill most sites but leaves within a second, as the further step that uses that state up takes a second or no time. Where r²SCAN+rVV10 has a by-product leave within that second, its calculated exit is the further step, and gives no range. By our own criterion the inhibitor stays where a lone molecule takes the layer's form within 100 s at 100 Pa, and then can't return to the gas within a second. A form that loses an H to a metal, or an acidic one to a bare metallic nitride's N or a metal's adsorbed O (whose hop to the metal is assumed), stays instead unless it's over 0.2 eV uphill in free energy, with that H adsorbed or gone as H₂ at 0.1 Pa, and always where we lack the H's energy. The layer is then taken to be complete, unless heat removes one of its molecules, or takes one over the top of a scission on a metal (other than a β hydrogen's), within a second, which may only thin it, and the precursor then has no rate. Nor has it where a form that wouldn't last crosses such a top, or loses one of two fragments other than H, sooner than it returns to the gas. Otherwise, where no form stays the surface is taken to be clean, though a few molecules may still break there, and where only another form does, whose layer wasn't calculated, the precursor has no rate. A layer is full by our own cut-off on what a further molecule gains, and a missing molecule's site is as it was before the inhibitor came. Further bonds, cross-links and reactions of a molecule's leftover ligands are left out, and only a few sorts of loss were searched. A form that has given off a by-product is assumed not to return, though on a hydroxylated oxide it might, by taking a neighbouring OH's proton.", "the_inhibitor's_fate": {"Mo(110)": {"note": "These leave out a possible way of decomposing, which wasn't searched.", "r²SCAN+rVV10": ["thins or decomposes", "thins or decomposes", "thins or decomposes"], "rev-vdW-DF2": ["thins or decomposes", "thins or decomposes", "thins or decomposes"], "optB88-vdW": ["thins or decomposes", "thins or decomposes", "thins or decomposes"]}, "Si₃N₄": {"r²SCAN+rVV10": ["reacts too slowly to stay", "reacts too slowly to stay", "reacts too slowly to stay"], "rev-vdW-DF2": ["reacts too slowly to stay", "reacts too slowly to stay", "reacts too slowly to stay"], "optB88-vdW": ["reacts too slowly to stay", "reacts too slowly to stay", "reacts too slowly to stay"], "HSE06-D3(BJ)": ["reacts too slowly to stay", "reacts too slowly to stay", "reacts too slowly to stay"], "ωB97M-V": ["reacts too slowly to stay", "reacts too slowly to stay", "reacts too slowly to stay"]}}, "log10_of_the_precursor's_uptake_on_Mo(110)_over_that_on_Si₃N₄": {"without the inhibitor": {"r²SCAN+rVV10": [0.2, 1.0, 1.7], "rev-vdW-DF2": [2.2, 2.9, 3.3], "optB88-vdW": [0.5, 1.8, "1.4 to 2.4"], "spread": [2.0, 1.9, 1.9]}}, "at_400_C": {"without the inhibitor": "By r²SCAN+rVV10, on Mo(110) the precursor binds by 3.4 eV and stays, and is assumed to be taken up at every collision, which is an upper limit, as any barrier on its way in is left out. On Si₃N₄ the precursor is taken up by reacting (N–H* + MoF₆ → N–MoF₅* + HF), at about 10^3 s⁻¹. Its calculated uptake is at least tenfold faster on Mo(110) by all 3 methods. It's over 1 s⁻¹ on both by all 3 methods."}}, "run_times": {"about": "Measured hours of all the calculations that this pair draws on, most of which other records share. A card is a GPU.", "programs": ["dft", "dft", "PET-MAD-S 1.6.0", "simple-dftd3 1.7"], "r²SCAN+rVV10": {"core_hours": 2522.09}, "rev-vdW-DF2": {"core_hours": 159.03}, "optB88-vdW": {"core_hours": 175.37}, "HSE06-D3(BJ)": {"core_hours": 0.92, "card_hours": 0.08}, "ωB97M-V": {"core_hours": 0.1, "card_hours": 0.05}, "searches, and other runs": {"core_hours": 411.1, "card_hours": 0.16}}}